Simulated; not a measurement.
{"material": "ScIr on AlN(0001)", "family": "contacts to nitride semiconductors", "design": {"semiconductor": "AlN", "face": "(0001)", "contact": "ScIr"}, "name": "ScIr on AlN(0001)", "semiconductor": "AlN", "semiconductor_face": "(0001)", "contact": "ScIr", "contact_structure": "relaxed from COD 1537629", "contact_space_group": "Pm-3m", "spin": "none, so any magnetic order is left out", "terminating_element": null, "segregated_element": null, "method": "Periodic cells of alternating semiconductor and contact, each with two interfaces and its own orientation of the contact, which takes the strain. The learned potential PET-MAD chose each cell's endings and arrangement. Our DFT code then relaxed all but the semiconductor's middle in r²SCAN (PAW, 480 eV). A barrier joins r²SCAN's Fermi level to the bulk's HSE06 band edges through the electrostatic potential in that middle, with spin–orbit coupling in the valence edge. It is the named face's, and the interface energy is the mean of that face's and the opposite one's. The interface energy is against the bulk semiconductor and the strained contact, whose strain energy is the learned potential's, at the chemical potentials given, which are in the middle of any range that is left free, and against the pure element for any added atoms. That with no reservoir has each cell at the potentials that favour it least, of those that the two crystals allow. A relaxation has settled once its forces are under 0.12 eV/Å and the next step promises under 0.03 eV, or once they are under 0.35 eV/Å and two steps have gained under 0.03 eV.", "check_against_measurements": {"summary": "This method failed its comparison with measurements on such contacts. Against published electron barriers of 13 contacts on GaN and AlN, it was 1.16 eV off (root mean square), though studies of n-type and p-type layers differ by more than that among themselves. Within one study, the difference between two contacts was 1.00 eV off, which is worse than the 0.42 eV of predicting none. AlGaN₂, BN, most compounds and interface energies are unchecked. That comparison came before the search was made to favour stoichiometric faces, and a rerun of most of its cases was still worse than predicting none. The calculated gaps of GaN and AlN are 3.15 and 5.61 eV, against a measured 3.43 (Liu et al., MRS Proceedings) and 6.02 (Physical Review B 82, 075208, 2010). So these values are this method's, and aren't known to be a real contact's.", "properties": {}}, "notes": ["on this polar face the barrier is rough, as the potential's slope in the semiconductor's middle is followed in a straight line to the face", "every interface is clean and at 0 K; the search lets the outer 3 to 4 Å of each crystal mix, which for a reactive metal can take up most or all of the contact, as that may be only 11 Å thick", "the search is short and can miss the lowest arrangement, and the barriers have no image lowering or band bending", "the k-mesh is shifted to leave out the zone's centre, so states at a band's very edge aren't sampled; a negative barrier means that the Fermi level lies in the band, and its size is rough", "VASP supplied the band edges' small steps from the k-mesh to the true extrema, and the spin–orbit shift", "in choosing the cells, any more or less N than a stoichiometric face has was priced at whichever end of the semiconductor's range of chemical potentials favours it least", "the search could add or remove outer atoms, so the element that meets the contact needn't be the one that usually ends this face"], "caution": "Some of these results are doubtful; see the notes after them.", "electron_barrier_eV": 2.39, "hole_barrier_eV": 3.22, "hse06_band_gap_eV": 5.61, "interface_energy_J_per_m2": 1.96, "interface_energy_with_no_reservoir_J_per_m2": 2.63, "values_are": "means over the cells", "cells_without_a_result": 0, "barrier_standard_error_eV": 0.44, "barrier_standard_error_is": "from these cells' scatter", "chemical_potentials_against_the_elements_eV": {"Al": -1.63, "N": -1.63, "Sc": -1.14, "Ir": -1.14}, "cells": [{"contact_face": "(110)", "contact_strains_percent": [5.8, -5.2], "area_angstrom2": 58.5, "formula": "Al63Ir21N63Sc24", "electron_barrier_eV": 2.9, "hole_barrier_eV": 2.7, "interface_energy_J_per_m2": 1.97, "rough_electron_barrier_at_the_opposite_face_eV": 2.41, "k_mesh": [6, 4, 1], "largest_force_eV_per_angstrom": 0.033, "relaxation_settled": true, "thickest_mixed_layer_angstrom": 0.0, "contact_atoms": 45, "contact_atoms_over_3.6_angstrom_from_the_semiconductors": 32, "structure_from_the_learned_potential": {"lattice_angstrom": [[0.0, 5.38, 0.0], [-10.871, -2.69, 0.0], [-1.184, 0.086, 36.304]], "species": ["Sc", "Sc", "Sc", "Ir", "Ir", "Sc", "Ir", "Ir", "Ir", "Sc", "Sc", "Sc", "Sc", "N", "N", "N", "N", "N", "N", "N", "Al", "Al", "Al", "Al", "Al", "Al", "Al", "N", "N", "N", "N", "N", "N", "N", "Al", "Al", "Al", "Al", "Al", "Al", "Al", "N", "N", "N", "N", "N", "N", "N", "Al", "Al", "Al", "Al", "Al", "Al", "Al", "N", "N", "N", "N", "N", "N", "N", "Al", "Al", "Al", "Al", "Al", "Al", "Al", "N", "N", "N", "N", "N", "N", "N", "Al", "Al", "Al", "Al", "Al", "Al", "Al", "N", "N", "N", "N", "N", "N", "N", "Al", "Al", "Al", "Al", "Al", "Al", "Al", "N", "N", "N", "N", "N", "N", "N", "Al", "Al", "Al", "Al", "Al", "Al", "Al", "N", "N", "N", "N", "N", "N", "N", "Al", "Al", "Al", "Al", "Al", "Al", "Al", "N", "N", "N", "N", "N", "N", "N", "Al", "Al", "Al", "Al", "Al", "Al", "Al", "Ir", "Ir", "Sc", "Sc", "Sc", "Ir", "Sc", "Ir", "Ir", "Ir", "Sc", "Ir", "Sc", "Sc", "Sc", "Ir", "Ir", "Ir", "Ir", "Ir", "Sc", "Sc", "Sc", "Sc", "Ir", "Ir", "Ir", "Ir", "Sc", "Sc", "Sc", "Sc"], "cartesian_positions_angstrom": [[-2.985, 1.414, -14.549], [-8.367, 2.767, -14.518], [-5.7, -0.592, -14.428], [-2.952, 4.124, -14.463], [-0.242, 0.836, -14.448], [-0.161, 3.543, -14.368], [-8.395, 0.055, -14.307], [-5.739, 2.068, -14.319], [-1.605, 2.53, -12.361], [-4.244, 2.958, -12.251], [-1.777, -0.038, -12.08], [-9.777, -1.274, -12.069], [-7.304, 1.067, -11.972], [-7.788, 2.601, -10.422], [-0.038, 0.034, -10.387], [-9.302, -0.075, -10.357], [-6.248, 0.054, -10.354], [-3.046, -0.014, -10.289], [-4.665, 2.727, -10.229], [-1.54, 2.718, -10.195], [-9.375, 1.749, -9.758], [-7.738, -0.966, -9.721], [-4.655, -0.826, -9.698], [-3.097, 1.788, -9.668], [-6.186, 1.825, -9.614], [-0.033, 1.791, -9.61], [-1.534, 4.473, -9.557], [-9.33, 1.781, -7.841], [-7.758, -0.92, -7.825], [-4.664, -0.873, -7.796], [-3.105, 1.796, -7.767], [-6.221, 1.797, -7.761], [-10.866, -0.906, -7.751], [-1.542, 4.483, -7.713], [-9.303, -0.004, -7.19], [-4.656, 2.708, -7.178], [-7.784, 2.68, -7.181], [-6.218, -0.008, -7.175], [-3.116, 0.01, -7.156], [-10.852, 2.68, -7.145], [-1.557, 2.678, -7.137], [-9.31, 0.0, -5.296], [-6.218, -0.003, -5.287], [-7.772, 2.688, -5.292], [-3.11, -0.0, -5.272], [-4.662, 2.694, -5.286], [0.01, -0.004, -5.269], [-1.552, 2.684, -5.262], [0.007, 1.793, -4.672], [-7.765, -0.9, -4.676], [-9.314, 1.788, -4.668], [-4.663, -0.896, -4.672], [-6.214, 1.793, -4.682], [-1.553, 4.483, -4.671], [-3.111, 1.793, -4.67], [0.0, 1.793, -2.781], [-7.765, -0.897, -2.781], [-9.318, 1.793, -2.781], [-4.659, -0.897, -2.781], [-6.212, 1.793, -2.781], [-1.553, 4.483, -2.781], [-3.106, 1.793, -2.781], [-9.318, 0.0, -2.193], [-6.212, 0.0, -2.193], [-7.765, 2.69, -2.193], [-3.106, 0.0, -2.193], [-4.659, 2.69, -2.193], [0.0, 0.0, -2.193], [-1.553, 2.69, -2.193], [-9.318, 0.0, -0.294], [-6.212, 0.0, -0.294], [-7.765, 2.69, -0.294], [-3.106, 0.0, -0.294], [-4.659, 2.69, -0.294], [0.0, 0.0, -0.294], [-1.553, 2.69, -0.294], [0.0, 1.793, 0.294], [-7.765, -0.897, 0.294], [-9.318, 1.793, 0.294], [-4.659, -0.897, 0.294], [-6.212, 1.793, 0.294], [-1.553, 4.483, 0.294], [-3.106, 1.793, 0.294], [0.0, 1.793, 2.193], [-7.765, -0.897, 2.193], [-9.318, 1.793, 2.193], [-4.659, -0.897, 2.193], [-6.212, 1.793, 2.193], [-1.553, 4.483, 2.193], [-3.106, 1.793, 2.193], [-9.318, 0.0, 2.781], [-6.212, 0.0, 2.781], [-7.765, 2.69, 2.781], [-3.106, 0.0, 2.781], [-4.659, 2.69, 2.781], [0.0, 0.0, 2.781], [-1.553, 2.69, 2.781], [-9.314, -0.007, 4.691], [-6.206, -0.001, 4.683], [-7.752, 2.684, 4.688], [-3.113, 0.006, 4.706], [-4.661, 2.69, 4.694], [-0.004, 0.001, 4.673], [-1.562, 2.699, 4.678], [-0.018, 1.794, 5.24], [-7.747, -0.902, 5.258], [-9.318, 1.8, 5.238], [-4.668, -0.902, 5.285], [-6.201, 1.781, 5.284], [-1.554, 4.489, 5.265], [-3.107, 1.808, 5.282], [-9.323, 1.8, 7.131], [-0.033, 1.801, 7.136], [-7.743, -0.911, 7.171], [-1.543, 4.508, 7.178], [-3.093, 1.826, 7.205], [-4.679, -0.91, 7.206], [-6.197, 1.763, 7.211], [-9.331, -0.012, 7.627], [-3.121, 0.011, 7.719], [-7.765, 2.664, 7.72], [-10.852, -2.663, 7.733], [-1.536, 2.735, 7.773], [-4.66, 2.68, 7.813], [-6.214, -0.019, 7.828], [-9.362, -0.06, 9.485], [-3.142, 0.034, 9.593], [-7.803, 2.624, 9.622], [-10.799, -2.641, 9.664], [-1.505, 2.83, 9.762], [-4.645, 2.646, 9.756], [-6.262, -0.06, 9.839], [-7.904, -0.969, 10.169], [-9.314, 1.64, 10.186], [-3.002, 1.795, 10.235], [-1.556, 4.706, 10.257], [-10.845, -0.85, 10.335], [-6.269, 1.811, 10.389], [-4.602, -0.926, 10.397], [-9.348, 0.335, 12.574], [-1.648, 0.596, 12.648], [-6.707, -0.381, 12.725], [-1.416, 3.285, 12.738], [-9.631, -2.387, 12.787], [-6.849, 2.318, 12.863], [-4.228, 1.522, 12.866], [-4.103, 4.18, 12.901], [-0.085, 4.523, 14.968], [-8.235, -1.474, 15.036], [-8.245, 1.194, 15.002], [-2.766, 2.503, 15.071], [-2.77, -0.186, 15.049], [-5.52, 3.214, 15.073], [-0.067, 1.842, 15.019], [-5.509, 0.519, 15.113], [-4.152, 4.214, 17.342], [-1.402, 0.849, 17.314], [-6.88, 2.183, 17.339], [-9.602, 0.188, 17.312], [-4.135, 1.52, 17.335], [-1.427, 3.539, 17.308], [-6.89, -0.502, 17.313], [-9.584, 2.87, 17.296], [-2.773, 2.547, 19.559], [-0.052, 4.58, 19.582], [-5.548, 0.483, 19.58], [-8.234, -1.515, 19.584], [-2.769, -0.164, 19.586], [-0.079, 1.895, 19.597], [-5.522, 3.186, 19.588], [-8.232, 1.163, 19.582]]}, "structure_relaxed_in_r2scan": {"lattice_angstrom": [[0.0, 5.38, 0.0], [-10.871, -2.69, 0.0], [-1.21, 0.068, 36.265]], "species": ["Sc", "Sc", "Sc", "Ir", "Ir", "Sc", "Ir", "Ir", "Ir", "Sc", "Sc", "Sc", "Sc", "N", "N", "N", "N", "N", "N", "N", "Al", "Al", "Al", "Al", "Al", "Al", "Al", "N", "N", "N", "N", "N", "N", "N", "Al", "Al", "Al", "Al", "Al", "Al", "Al", "N", "N", "N", "N", "N", "N", "N", "Al", "Al", "Al", "Al", "Al", "Al", "Al", "N", "N", "N", "N", "N", "N", "N", "Al", "Al", "Al", "Al", "Al", "Al", "Al", "N", "N", "N", "N", "N", "N", "N", "Al", "Al", "Al", "Al", "Al", "Al", "Al", "N", "N", "N", "N", "N", "N", "N", "Al", "Al", "Al", "Al", "Al", "Al", "Al", "N", "N", "N", "N", "N", "N", "N", "Al", "Al", "Al", "Al", "Al", "Al", "Al", "N", "N", "N", "N", "N", "N", "N", "Al", "Al", "Al", "Al", "Al", "Al", "Al", "N", "N", "N", "N", "N", "N", "N", "Al", "Al", "Al", "Al", "Al", "Al", "Al", "Ir", "Ir", "Sc", "Sc", "Sc", "Ir", "Sc", "Ir", "Ir", "Ir", "Sc", "Ir", "Sc", "Sc", "Sc", "Ir", "Ir", "Ir", "Ir", "Ir", "Sc", "Sc", "Sc", "Sc", "Ir", "Ir", "Ir", "Ir", "Sc", "Sc", "Sc", "Sc"], "cartesian_positions_angstrom": [[-2.959, 1.421, -14.545], [-8.364, 2.788, -14.482], [-5.669, -0.585, -14.383], [-2.937, 4.127, -14.438], [-0.239, 0.841, -14.426], [-0.162, 3.558, -14.349], [-8.4, 0.073, -14.284], [-5.72, 2.074, -14.311], [-1.584, 2.54, -12.275], [-4.221, 2.93, -12.253], [-1.797, -0.023, -12.074], [-9.794, -1.218, -12.084], [-7.262, 1.075, -11.991], [-7.783, 2.604, -10.392], [-0.044, 0.03, -10.33], [-9.313, -0.076, -10.322], [-6.242, 0.057, -10.325], [-3.041, 0.008, -10.244], [-4.654, 2.73, -10.212], [-1.542, 2.723, -10.135], [-9.37, 1.752, -9.763], [-7.737, -0.965, -9.733], [-4.654, -0.82, -9.706], [-3.098, 1.798, -9.642], [-6.187, 1.829, -9.618], [-0.033, 1.784, -9.601], [-1.535, 4.483, -9.542], [-9.328, 1.78, -7.82], [-7.759, -0.919, -7.811], [-4.662, -0.872, -7.781], [-3.107, 1.8, -7.735], [-6.219, 1.8, -7.748], [-10.866, -0.906, -7.725], [-1.544, 4.488, -7.684], [-9.301, -0.004, -7.195], [-4.659, 2.712, -7.178], [-7.784, 2.682, -7.189], [-6.219, -0.006, -7.186], [-3.118, 0.011, -7.154], [-10.849, 2.681, -7.146], [-1.554, 2.682, -7.139], [-9.309, 0.002, -5.287], [-6.217, -0.001, -5.282], [-7.772, 2.69, -5.285], [-3.111, 0.001, -5.259], [-4.663, 2.696, -5.275], [0.01, -0.004, -5.257], [-1.551, 2.685, -5.251], [0.008, 1.793, -4.679], [-7.765, -0.898, -4.683], [-9.313, 1.788, -4.675], [-4.664, -0.894, -4.678], [-6.215, 1.794, -4.688], [-1.553, 4.484, -4.677], [-3.111, 1.795, -4.676], [0.0, 1.793, -2.781], [-7.765, -0.897, -2.781], [-9.318, 1.793, -2.781], [-4.659, -0.897, -2.781], [-6.212, 1.793, -2.781], [-1.553, 4.483, -2.781], [-3.106, 1.793, -2.781], [-9.318, 0.0, -2.193], [-6.212, 0.0, -2.193], [-7.765, 2.69, -2.193], [-3.106, 0.0, -2.193], [-4.659, 2.69, -2.193], [0.0, 0.0, -2.193], [-1.553, 2.69, -2.193], [-9.318, 0.0, -0.294], [-6.212, 0.0, -0.294], [-7.765, 2.69, -0.294], [-3.106, 0.0, -0.294], [-4.659, 2.69, -0.294], [0.0, 0.0, -0.294], [-1.553, 2.69, -0.294], [0.0, 1.793, 0.294], [-7.765, -0.897, 0.294], [-9.318, 1.793, 0.294], [-4.659, -0.897, 0.294], [-6.212, 1.793, 0.294], [-1.553, 4.483, 0.294], [-3.106, 1.793, 0.294], [0.0, 1.793, 2.193], [-7.765, -0.897, 2.193], [-9.318, 1.793, 2.193], [-4.659, -0.897, 2.193], [-6.212, 1.793, 2.193], [-1.553, 4.483, 2.193], [-3.106, 1.793, 2.193], [-9.318, 0.0, 2.781], [-6.212, 0.0, 2.781], [-7.765, 2.69, 2.781], [-3.106, 0.0, 2.781], [-4.659, 2.69, 2.781], [0.0, 0.0, 2.781], [-1.553, 2.69, 2.781], [-9.314, -0.007, 4.681], [-6.204, -0.001, 4.676], [-7.75, 2.683, 4.677], [-3.112, 0.007, 4.698], [-4.66, 2.69, 4.688], [-0.004, 0.001, 4.665], [-1.562, 2.7, 4.671], [-0.018, 1.794, 5.246], [-7.745, -0.904, 5.263], [-9.317, 1.801, 5.241], [-4.666, -0.902, 5.295], [-6.2, 1.78, 5.292], [-1.553, 4.489, 5.275], [-3.105, 1.807, 5.291], [-9.323, 1.802, 7.121], [-0.032, 1.803, 7.128], [-7.741, -0.916, 7.159], [-1.543, 4.508, 7.176], [-3.091, 1.824, 7.201], [-4.675, -0.911, 7.205], [-6.197, 1.762, 7.206], [-9.327, -0.011, 7.634], [-3.118, 0.012, 7.746], [-7.766, 2.66, 7.737], [-10.851, -2.659, 7.749], [-1.534, 2.735, 7.796], [-4.658, 2.677, 7.832], [-6.215, -0.022, 7.846], [-9.349, -0.054, 9.467], [-3.138, 0.038, 9.607], [-7.809, 2.618, 9.626], [-10.802, -2.628, 9.659], [-1.5, 2.824, 9.754], [-4.646, 2.642, 9.754], [-6.261, -0.065, 9.822], [-7.908, -0.976, 10.168], [-9.332, 1.633, 10.191], [-2.998, 1.8, 10.265], [-1.546, 4.713, 10.277], [-10.824, -0.832, 10.346], [-6.268, 1.804, 10.404], [-4.602, -0.926, 10.413], [-9.472, 0.236, 12.638], [-1.639, 0.631, 12.67], [-6.751, -0.368, 12.741], [-1.453, 3.329, 12.749], [-9.641, -2.467, 12.79], [-6.851, 2.315, 12.871], [-4.234, 1.522, 12.876], [-4.138, 4.197, 12.906], [-0.09, 4.516, 14.985], [-8.247, -1.478, 15.035], [-8.254, 1.197, 15.028], [-2.787, 2.506, 15.081], [-2.775, -0.182, 15.057], [-5.537, 3.227, 15.089], [-0.078, 1.832, 15.021], [-5.528, 0.527, 15.132], [-4.159, 4.209, 17.342], [-1.419, 0.85, 17.31], [-6.896, 2.186, 17.34], [-9.606, 0.182, 17.304], [-4.148, 1.518, 17.332], [-1.427, 3.54, 17.302], [-6.906, -0.501, 17.321], [-9.596, 2.87, 17.304], [-2.779, 2.547, 19.553], [-0.068, 4.573, 19.582], [-5.554, 0.476, 19.582], [-8.243, -1.514, 19.596], [-2.777, -0.164, 19.567], [-0.084, 1.89, 19.587], [-5.537, 3.182, 19.575], [-8.246, 1.165, 19.588]]}}, {"contact_face": "(111)", "contact_strains_percent": [2.6, 2.6], "area_angstrom2": 75.2, "formula": "Al80Ir28N81Sc34", "electron_barrier_eV": 2.75, "hole_barrier_eV": 2.85, "interface_energy_J_per_m2": 1.92, "rough_electron_barrier_at_the_opposite_face_eV": 2.37, "k_mesh": [4, 4, 1], "largest_force_eV_per_angstrom": 0.098, "relaxation_settled": true, "thickest_mixed_layer_angstrom": 2.2, "contact_atoms": 62, "contact_atoms_over_3.6_angstrom_from_the_semiconductors": 43, "structure_from_the_learned_potential": {"lattice_angstrom": [[9.318, 0.0, 0.0], [-4.659, 8.069, 0.0], [2.867, -3.361, 37.292]], "species": ["Ir", "Ir", "Ir", "Ir", "Sc", "Sc", "Sc", "Sc", "Ir", "Ir", "Ir", "Ir", "Sc", "Sc", "Sc", "Sc", "Sc", "Sc", "N", "N", "N", "N", "N", "N", "N", "N", "N", "Al", "Al", "Al", "Al", "Al", "Al", "Al", "Al", "Al", "N", "N", "N", "N", "N", "N", "N", "N", "N", "Al", "Al", "Al", "Al", "Al", "Al", "Al", "Al", "Al", "N", "N", "N", "N", "N", "N", "N", "N", "N", "Al", "Al", "Al", "Al", "Al", "Al", "Al", "Al", "Al", "N", "N", "N", "N", "N", "N", "N", "N", "N", "Al", "Al", "Al", "Al", "Al", "Al", "Al", "Al", "Al", "N", "N", "N", "N", "N", "N", "N", "N", "N", "Al", "Al", "Al", "Al", "Al", "Al", "Al", "Al", "Al", "N", "N", "N", "N", "N", "N", "N", "N", "N", "Al", "Al", "Al", "Al", "Al", "Al", "Al", "Al", "Al", "N", "N", "N", "N", "N", "N", "N", "N", "N", "Al", "Al", "Al", "Al", "Al", "Al", "Al", "Al", "Al", "N", "N", "N", "N", "N", "N", "N", "N", "N", "Al", "Al", "Al", "Al", "Al", "Al", "Al", "Al", "Al", "N", "N", "N", "N", "N", "N", "N", "N", "N", "Al", "Al", "Al", "Al", "Al", "Al", "Sc", "Al", "Sc", "Sc", "Sc", "Al", "Ir", "Ir", "Ir", "Ir", "Sc", "Sc", "Sc", "Sc", "Ir", "Ir", "Ir", "Ir", "Sc", "Sc", "Sc", "Sc", "Ir", "Ir", "Ir", "Ir", "Sc", "Sc", "Sc", "Sc", "Ir", "Ir", "Ir", "Ir", "Sc", "Sc", "Sc", "Sc", "Ir", "Ir", "Ir", "Ir", "Sc", "Sc", "Sc", "Sc"], "cartesian_positions_angstrom": [[6.077, 5.275, -15.337], [8.438, 1.25, -15.298], [3.797, 1.307, -15.223], [1.51, 5.277, -15.223], [1.441, 7.974, -14.537], [-0.893, 4.002, -14.484], [-3.163, 7.952, -14.483], [3.759, 3.922, -14.243], [1.28, 2.53, -13.642], [3.859, 6.703, -13.639], [6.208, 2.629, -13.628], [-0.838, 6.657, -13.573], [6.16, 5.336, -12.542], [7.912, 0.947, -12.303], [1.876, 5.988, -12.158], [4.629, 1.236, -12.111], [-0.071, 3.636, -11.681], [1.578, 0.827, -11.678], [6.244, 0.027, -10.537], [6.189, 5.363, -10.343], [3.072, 0.076, -10.321], [0.042, 0.074, -10.314], [0.045, 5.3, -10.315], [4.639, 2.609, -10.321], [3.026, 5.393, -10.323], [-1.466, 2.689, -10.301], [1.483, 2.644, -10.234], [-0.009, 7.159, -9.806], [4.606, 4.45, -9.799], [3.141, 7.18, -9.732], [6.243, 1.823, -9.721], [-3.114, 7.106, -9.641], [-1.613, 4.507, -9.632], [1.599, 4.455, -9.571], [3.113, 1.844, -9.57], [-0.02, 1.779, -9.491], [0.008, 7.174, -7.877], [4.65, 4.476, -7.849], [3.112, 7.184, -7.832], [6.227, 1.792, -7.825], [-3.108, 7.162, -7.78], [-1.563, 4.486, -7.773], [3.099, 1.799, -7.724], [1.556, 4.471, -7.725], [-0.005, 1.788, -7.666], [1.552, 8.067, -7.207], [3.122, 5.384, -7.185], [4.672, 2.7, -7.183], [-1.54, 8.057, -7.18], [-0.002, 5.395, -7.178], [6.186, 5.365, -7.172], [4.654, 8.049, -7.138], [7.748, 2.694, -7.135], [1.556, 2.69, -7.099], [-0.002, -0.012, -5.268], [-1.563, 2.692, -5.265], [-3.113, 5.375, -5.288], [3.111, -0.008, -5.293], [1.556, 2.69, -5.24], [-0.003, 5.387, -5.291], [6.21, -0.002, -5.31], [4.666, 2.692, -5.293], [3.112, 5.384, -5.294], [3.1, 7.17, -4.67], [6.208, 1.788, -4.67], [4.657, 4.481, -4.671], [-3.102, 7.167, -4.67], [-0.004, 1.789, -4.664], [-1.556, 4.488, -4.67], [0.003, 7.174, -4.672], [3.114, 1.789, -4.672], [1.554, 4.491, -4.672], [3.106, 7.173, -2.781], [6.212, 1.793, -2.781], [4.659, 4.483, -2.781], [-3.106, 7.173, -2.781], [0.0, 1.793, -2.781], [-1.553, 4.483, -2.781], [0.0, 7.173, -2.781], [3.106, 1.793, -2.781], [1.553, 4.483, -2.781], [0.0, 0.0, -2.193], [-1.553, 2.69, -2.193], [-3.106, 5.38, -2.193], [3.106, 0.0, -2.193], [1.553, 2.69, -2.193], [0.0, 5.38, -2.193], [6.212, 0.0, -2.193], [4.659, 2.69, -2.193], [3.106, 5.38, -2.193], [0.0, 0.0, -0.294], [-1.553, 2.69, -0.294], [-3.106, 5.38, -0.294], [3.106, 0.0, -0.294], [1.553, 2.69, -0.294], [0.0, 5.38, -0.294], [6.212, 0.0, -0.294], [4.659, 2.69, -0.294], [3.106, 5.38, -0.294], [3.106, 7.173, 0.294], [6.212, 1.793, 0.294], [4.659, 4.483, 0.294], [-3.106, 7.173, 0.294], [0.0, 1.793, 0.294], [-1.553, 4.483, 0.294], [0.0, 7.173, 0.294], [3.106, 1.793, 0.294], [1.553, 4.483, 0.294], [3.106, 7.173, 2.193], [6.212, 1.793, 2.193], [4.659, 4.483, 2.193], [-3.106, 7.173, 2.193], [0.0, 1.793, 2.193], [-1.553, 4.483, 2.193], [0.0, 7.173, 2.193], [3.106, 1.793, 2.193], [1.553, 4.483, 2.193], [0.0, 0.0, 2.781], [-1.553, 2.69, 2.781], [-3.106, 5.38, 2.781], [3.106, 0.0, 2.781], [1.553, 2.69, 2.781], [0.0, 5.38, 2.781], [6.212, 0.0, 2.781], [4.659, 2.69, 2.781], [3.106, 5.38, 2.781], [-0.006, -0.011, 4.68], [-1.565, 2.698, 4.698], [-3.105, 5.377, 4.682], [3.12, -0.006, 4.696], [1.564, 2.698, 4.684], [-0.0, 5.384, 4.697], [6.206, -0.003, 4.695], [4.66, 2.69, 4.685], [3.099, 5.384, 4.686], [3.093, 7.17, 5.276], [6.199, 1.784, 5.27], [4.653, 4.488, 5.252], [-3.101, 7.169, 5.247], [0.004, 1.792, 5.211], [-1.553, 4.5, 5.272], [0.011, 7.167, 5.301], [3.115, 1.789, 5.262], [1.551, 4.494, 5.276], [0.01, 1.789, 7.083], [-3.101, 7.171, 7.141], [4.647, 4.497, 7.143], [3.122, 1.782, 7.174], [6.196, 1.779, 7.197], [1.546, 4.499, 7.199], [3.086, 7.177, 7.204], [-1.556, 4.508, 7.21], [0.03, 7.155, 7.262], [-1.528, 2.674, 7.634], [0.008, 0.015, 7.664], [1.546, 2.678, 7.675], [-1.555, 8.052, 7.755], [4.65, 2.729, 7.752], [6.169, 5.395, 7.748], [3.118, 5.375, 7.786], [0.005, 5.362, 7.831], [6.222, 0.009, 7.834], [-1.49, 2.657, 9.503], [1.478, 2.686, 9.534], [0.017, 0.043, 9.542], [-1.558, 7.94, 9.641], [4.704, 2.8, 9.637], [6.161, 5.422, 9.656], [3.081, 5.398, 9.69], [-0.029, 5.281, 9.942], [6.254, 0.064, 9.951], [-1.736, 4.375, 10.127], [6.247, 2.016, 10.173], [-3.172, 7.18, 10.226], [0.007, 1.792, 10.217], [1.662, 4.369, 10.265], [3.267, 7.139, 10.27], [3.114, 1.805, 10.375], [-0.07, 7.159, 10.446], [4.685, 4.533, 10.87], [6.529, 0.387, 12.265], [-0.199, 4.816, 12.269], [1.912, 0.558, 12.53], [6.818, 3.191, 12.649], [4.37, 7.382, 12.739], [1.935, 3.176, 12.783], [-0.462, 7.396, 12.985], [-2.746, 5.908, 13.658], [4.311, 2.044, 13.675], [-0.352, 1.938, 13.719], [2.192, 5.862, 13.722], [4.365, 4.609, 14.617], [6.656, 0.596, 14.794], [-0.343, 4.639, 14.789], [2.015, 0.588, 14.874], [6.641, 3.288, 15.55], [4.343, 7.3, 15.58], [2.013, 3.28, 15.591], [-0.305, 7.307, 15.651], [-0.322, 1.934, 16.512], [-2.655, 5.973, 16.491], [4.333, 1.934, 16.502], [2.012, 5.971, 16.494], [4.337, 4.62, 17.382], [6.669, 0.598, 17.465], [-0.327, 4.613, 17.445], [2.002, 0.594, 17.493], [6.653, 3.282, 18.305], [4.323, 7.302, 18.32], [2.02, 3.297, 18.337], [-0.318, 7.314, 18.364], [2.003, 5.968, 19.288], [4.334, 1.937, 19.29], [-2.658, 5.964, 19.271], [-0.33, 1.935, 19.255], [4.33, 4.625, 20.103], [6.653, 0.585, 20.2], [-0.321, 4.62, 20.134], [1.998, 0.6, 20.152], [-0.322, 7.316, 21.078], [2.008, 3.286, 21.111], [4.307, 7.308, 21.059], [6.647, 3.261, 21.052]]}, "structure_relaxed_in_r2scan": {"lattice_angstrom": [[9.318, 0.0, 0.0], [-4.659, 8.069, 0.0], [2.867, -3.418, 37.288]], "species": ["Ir", "Ir", "Ir", "Ir", "Sc", "Sc", "Sc", "Sc", "Ir", "Ir", "Ir", "Ir", "Sc", "Sc", "Sc", "Sc", "Sc", "Sc", "N", "N", "N", "N", "N", "N", "N", "N", "N", "Al", "Al", "Al", "Al", "Al", "Al", "Al", "Al", "Al", "N", "N", "N", "N", "N", "N", "N", "N", "N", "Al", "Al", "Al", "Al", "Al", "Al", "Al", "Al", "Al", "N", "N", "N", "N", "N", "N", "N", "N", "N", "Al", "Al", "Al", "Al", "Al", "Al", "Al", "Al", "Al", "N", "N", "N", "N", "N", "N", "N", "N", "N", "Al", "Al", "Al", "Al", "Al", "Al", "Al", "Al", "Al", "N", "N", "N", "N", "N", "N", "N", "N", "N", "Al", "Al", "Al", "Al", "Al", "Al", "Al", "Al", "Al", "N", "N", "N", "N", "N", "N", "N", "N", "N", "Al", "Al", "Al", "Al", "Al", "Al", "Al", "Al", "Al", "N", "N", "N", "N", "N", "N", "N", "N", "N", "Al", "Al", "Al", "Al", "Al", "Al", "Al", "Al", "Al", "N", "N", "N", "N", "N", "N", "N", "N", "N", "Al", "Al", "Al", "Al", "Al", "Al", "Al", "Al", "Al", "N", "N", "N", "N", "N", "N", "N", "N", "N", "Al", "Al", "Al", "Al", "Al", "Al", "Sc", "Al", "Sc", "Sc", "Sc", "Al", "Ir", "Ir", "Ir", "Ir", "Sc", "Sc", "Sc", "Sc", "Ir", "Ir", "Ir", "Ir", "Sc", "Sc", "Sc", "Sc", "Ir", "Ir", "Ir", "Ir", "Sc", "Sc", "Sc", "Sc", "Ir", "Ir", "Ir", "Ir", "Sc", "Sc", "Sc", "Sc", "Ir", "Ir", "Ir", "Ir", "Sc", "Sc", "Sc", "Sc"], "cartesian_positions_angstrom": [[6.112, 5.325, -15.335], [8.457, 1.293, -15.307], [3.821, 1.349, -15.23], [1.53, 5.319, -15.238], [1.454, 8.007, -14.518], [-0.868, 4.035, -14.495], [-3.154, 7.995, -14.483], [3.795, 3.974, -14.276], [1.285, 2.554, -13.575], [3.88, 6.733, -13.629], [6.239, 2.668, -13.619], [-0.812, 6.687, -13.564], [6.186, 5.366, -12.551], [7.94, 0.968, -12.318], [1.906, 5.958, -12.192], [4.606, 1.322, -12.168], [-0.151, 3.688, -11.708], [1.579, 0.802, -11.674], [6.254, 0.03, -10.456], [6.198, 5.372, -10.314], [3.072, 0.072, -10.278], [0.039, 0.081, -10.27], [0.04, 5.306, -10.27], [4.643, 2.615, -10.279], [3.028, 5.398, -10.28], [-1.468, 2.693, -10.258], [1.5, 2.647, -10.19], [0.004, 7.169, -9.817], [4.609, 4.455, -9.819], [3.135, 7.182, -9.726], [6.24, 1.819, -9.719], [-3.116, 7.11, -9.634], [-1.616, 4.511, -9.618], [1.593, 4.456, -9.581], [3.118, 1.841, -9.571], [-0.012, 1.792, -9.497], [0.006, 7.174, -7.85], [4.649, 4.476, -7.827], [3.113, 7.184, -7.802], [6.226, 1.793, -7.796], [-3.109, 7.165, -7.754], [-1.562, 4.485, -7.743], [3.099, 1.797, -7.705], [1.553, 4.469, -7.709], [-0.003, 1.791, -7.652], [1.552, 8.067, -7.212], [3.12, 5.383, -7.199], [4.672, 2.7, -7.194], [-1.537, 8.057, -7.188], [0.0, 5.396, -7.187], [6.183, 5.365, -7.179], [4.652, 8.054, -7.145], [7.748, 2.691, -7.141], [1.558, 2.69, -7.11], [-0.001, -0.009, -5.257], [-1.56, 2.693, -5.254], [-3.113, 5.376, -5.28], [3.11, -0.009, -5.281], [1.554, 2.69, -5.233], [-0.004, 5.386, -5.281], [6.21, -0.002, -5.296], [4.665, 2.693, -5.283], [3.111, 5.383, -5.286], [3.102, 7.169, -4.681], [6.207, 1.79, -4.68], [4.656, 4.482, -4.68], [-3.103, 7.167, -4.679], [-0.004, 1.79, -4.674], [-1.556, 4.489, -4.679], [0.002, 7.173, -4.681], [3.114, 1.789, -4.683], [1.554, 4.491, -4.683], [3.106, 7.173, -2.781], [6.212, 1.793, -2.781], [4.659, 4.483, -2.781], [-3.106, 7.173, -2.781], [0.0, 1.793, -2.781], [-1.553, 4.483, -2.781], [0.0, 7.173, -2.781], [3.106, 1.793, -2.781], [1.553, 4.483, -2.781], [0.0, 0.0, -2.193], [-1.553, 2.69, -2.193], [-3.106, 5.38, -2.193], [3.106, 0.0, -2.193], [1.553, 2.69, -2.193], [0.0, 5.38, -2.193], [6.212, 0.0, -2.193], [4.659, 2.69, -2.193], [3.106, 5.38, -2.193], [0.0, 0.0, -0.294], [-1.553, 2.69, -0.294], [-3.106, 5.38, -0.294], [3.106, 0.0, -0.294], [1.553, 2.69, -0.294], [0.0, 5.38, -0.294], [6.212, 0.0, -0.294], [4.659, 2.69, -0.294], [3.106, 5.38, -0.294], [3.106, 7.173, 0.294], [6.212, 1.793, 0.294], [4.659, 4.483, 0.294], [-3.106, 7.173, 0.294], [0.0, 1.793, 0.294], [-1.553, 4.483, 0.294], [0.0, 7.173, 0.294], [3.106, 1.793, 0.294], [1.553, 4.483, 0.294], [3.106, 7.173, 2.193], [6.212, 1.793, 2.193], [4.659, 4.483, 2.193], [-3.106, 7.173, 2.193], [0.0, 1.793, 2.193], [-1.553, 4.483, 2.193], [0.0, 7.173, 2.193], [3.106, 1.793, 2.193], [1.553, 4.483, 2.193], [0.0, 0.0, 2.781], [-1.553, 2.69, 2.781], [-3.106, 5.38, 2.781], [3.106, 0.0, 2.781], [1.553, 2.69, 2.781], [0.0, 5.38, 2.781], [6.212, 0.0, 2.781], [4.659, 2.69, 2.781], [3.106, 5.38, 2.781], [-0.008, -0.01, 4.671], [-1.565, 2.699, 4.686], [-3.105, 5.378, 4.673], [3.12, -0.007, 4.689], [1.564, 2.699, 4.676], [-0.002, 5.386, 4.688], [6.205, -0.003, 4.686], [4.66, 2.692, 4.677], [3.098, 5.386, 4.679], [3.091, 7.172, 5.286], [6.2, 1.783, 5.277], [4.652, 4.49, 5.259], [-3.103, 7.169, 5.252], [0.003, 1.793, 5.215], [-1.553, 4.5, 5.28], [0.012, 7.166, 5.315], [3.116, 1.789, 5.268], [1.549, 4.496, 5.284], [0.006, 1.792, 7.074], [-3.106, 7.17, 7.133], [4.642, 4.5, 7.141], [3.122, 1.782, 7.165], [6.199, 1.778, 7.187], [1.543, 4.501, 7.191], [3.081, 7.178, 7.198], [-1.554, 4.508, 7.198], [0.027, 7.153, 7.257], [-1.53, 2.676, 7.66], [0.004, 0.017, 7.677], [1.545, 2.679, 7.685], [-1.56, 8.05, 7.765], [4.653, 2.728, 7.763], [6.172, 5.394, 7.764], [3.112, 5.377, 7.81], [0.002, 5.361, 7.87], [6.218, 0.01, 7.871], [-1.495, 2.664, 9.511], [1.483, 2.687, 9.523], [0.014, 0.046, 9.531], [-1.571, 7.944, 9.634], [4.71, 2.794, 9.632], [6.169, 5.42, 9.65], [3.07, 5.404, 9.699], [-0.03, 5.294, 9.939], [6.241, 0.057, 9.939], [-1.739, 4.372, 10.17], [6.251, 2.019, 10.209], [-3.184, 7.179, 10.23], [0.008, 1.792, 10.215], [1.662, 4.358, 10.302], [3.271, 7.147, 10.296], [3.116, 1.804, 10.381], [-0.086, 7.167, 10.475], [4.684, 4.542, 10.874], [6.539, 0.388, 12.269], [-0.198, 4.802, 12.277], [1.933, 0.538, 12.537], [6.822, 3.184, 12.63], [4.363, 7.372, 12.724], [1.945, 3.183, 12.775], [-0.436, 7.377, 12.986], [-2.732, 5.91, 13.659], [4.31, 2.027, 13.675], [-0.339, 1.927, 13.691], [2.192, 5.858, 13.745], [4.379, 4.598, 14.618], [6.658, 0.582, 14.786], [-0.334, 4.64, 14.782], [2.023, 0.578, 14.867], [6.657, 3.276, 15.541], [4.35, 7.298, 15.582], [2.014, 3.272, 15.594], [-0.302, 7.303, 15.665], [-0.314, 1.928, 16.5], [-2.65, 5.963, 16.489], [4.342, 1.93, 16.501], [2.017, 5.965, 16.504], [4.343, 4.614, 17.376], [6.675, 0.591, 17.46], [-0.322, 4.611, 17.443], [2.011, 0.587, 17.487], [6.664, 3.275, 18.291], [4.337, 7.296, 18.313], [2.027, 3.282, 18.328], [-0.311, 7.306, 18.372], [2.016, 5.957, 19.279], [4.348, 1.93, 19.276], [-2.648, 5.954, 19.26], [-0.318, 1.927, 19.245], [4.343, 4.612, 20.108], [6.666, 0.573, 20.191], [-0.311, 4.615, 20.134], [2.017, 0.585, 20.146], [-0.302, 7.302, 21.088], [2.019, 3.272, 21.097], [4.327, 7.298, 21.047], [6.668, 3.251, 21.041]]}}, {"contact_face": "(111)", "contact_strains_percent": [4.4, 4.4], "area_angstrom2": 58.5, "formula": "Al63Ir21N63Sc25", "electron_barrier_eV": 1.51, "hole_barrier_eV": 4.1, "interface_energy_J_per_m2": 2.0, "rough_electron_barrier_at_the_opposite_face_eV": 2.88, "k_mesh": [4, 4, 1], "largest_force_eV_per_angstrom": 0.118, "relaxation_settled": true, "thickest_mixed_layer_angstrom": 2.0, "contact_atoms": 46, "contact_atoms_over_3.6_angstrom_from_the_semiconductors": 30, "structure_from_the_learned_potential": {"lattice_angstrom": [[-1.553, 8.069, 0.0], [-6.212, -5.38, 0.0], [-0.908, -4.673, 37.134]], "species": ["Ir", "Ir", "Ir", "Sc", "Sc", "Sc", "Ir", "Ir", "Ir", "Sc", "Sc", "Sc", "Sc", "N", "N", "N", "N", "N", "N", "N", "Al", "Al", "Al", "Al", "Al", "Al", "Al", "N", "N", "N", "N", "N", "N", "N", "Al", "Al", "Al", "Al", "Al", "Al", "Al", "N", "N", "N", "N", "N", "N", "N", "Al", "Al", "Al", "Al", "Al", "Al", "Al", "N", "N", "N", "N", "N", "N", "N", "Al", "Al", "Al", "Al", "Al", "Al", "Al", "N", "N", "N", "N", "N", "N", "N", "Al", "Al", "Al", "Al", "Al", "Al", "Al", "N", "N", "N", "N", "N", "N", "N", "Al", "Al", "Al", "Al", "Al", "Al", "Al", "N", "N", "N", "N", "N", "N", "N", "Al", "Al", "Al", "Al", "Al", "Al", "Al", "N", "N", "N", "N", "N", "N", "N", "Al", "Al", "Al", "Al", "Al", "Al", "Al", "Al", "N", "N", "N", "N", "N", "N", "N", "Al", "Al", "Al", "Al", "Al", "Sc", "Sc", "Sc", "Al", "Ir", "Ir", "Ir", "Sc", "Sc", "Sc", "Ir", "Ir", "Ir", "Sc", "Sc", "Sc", "Ir", "Ir", "Ir", "Sc", "Sc", "Sc", "Ir", "Ir", "Ir", "Sc", "Sc", "Sc", "Ir", "Ir", "Ir", "Sc", "Sc", "Sc"], "cartesian_positions_angstrom": [[-4.847, 2.151, -15.182], [-6.493, -2.38, -15.081], [-1.842, -1.409, -15.007], [-6.982, 0.378, -14.41], [-3.908, -3.211, -14.306], [-2.283, 1.196, -14.148], [-4.616, -0.472, -13.566], [-2.768, 4.028, -13.485], [-7.278, 2.999, -13.474], [-4.78, 2.332, -12.444], [-6.526, -2.17, -12.215], [-3.163, -1.578, -11.79], [-1.554, 6.345, -11.663], [-4.64, -2.619, -10.423], [-1.46, 2.683, -10.339], [-3.124, 5.485, -10.326], [-6.34, 0.027, -10.321], [-4.633, 2.656, -10.31], [-3.128, -0.073, -10.255], [-1.537, 7.974, -10.216], [-3.041, 1.768, -9.774], [-4.656, 4.459, -9.738], [-6.159, -3.65, -9.719], [-4.764, -0.844, -9.655], [-1.622, 4.426, -9.64], [-6.157, 1.807, -9.588], [-1.573, -0.839, -9.517], [-3.087, 1.788, -7.83], [-4.66, 4.486, -7.828], [-6.187, -3.596, -7.81], [-4.693, -0.89, -7.778], [-1.578, 4.476, -7.769], [-6.19, 1.785, -7.73], [-1.559, -0.889, -7.682], [-1.543, 2.668, -7.192], [-4.626, 2.693, -7.185], [-4.655, -2.691, -7.186], [-3.133, 0.018, -7.163], [-3.124, 5.37, -7.15], [-6.235, -0.008, -7.145], [-7.747, 2.698, -7.145], [-4.655, -2.691, -5.292], [-6.22, -0.005, -5.267], [-3.118, 0.005, -5.277], [-4.649, 2.693, -5.29], [0.006, 0.004, -5.266], [-1.548, 2.682, -5.294], [-3.112, 5.373, -5.27], [-6.208, -3.584, -4.674], [-1.558, 4.475, -4.673], [-4.662, -0.899, -4.673], [-6.206, 1.794, -4.676], [-1.556, -0.895, -4.68], [-3.103, 1.795, -4.674], [-4.662, 4.48, -4.671], [-6.212, -3.586, -2.781], [-1.553, 4.483, -2.781], [-4.659, -0.897, -2.781], [-6.212, 1.793, -2.781], [-1.553, -0.897, -2.781], [-3.106, 1.793, -2.781], [-4.659, 4.483, -2.781], [-4.659, -2.69, -2.193], [-6.212, 0.0, -2.193], [-3.106, 0.0, -2.193], [-4.659, 2.69, -2.193], [0.0, 0.0, -2.193], [-1.553, 2.69, -2.193], [-3.106, 5.38, -2.193], [-4.659, -2.69, -0.294], [-6.212, 0.0, -0.294], [-3.106, 0.0, -0.294], [-4.659, 2.69, -0.294], [0.0, 0.0, -0.294], [-1.553, 2.69, -0.294], [-3.106, 5.38, -0.294], [-6.212, -3.586, 0.294], [-1.553, 4.483, 0.294], [-4.659, -0.897, 0.294], [-6.212, 1.793, 0.294], [-1.553, -0.897, 0.294], [-3.106, 1.793, 0.294], [-4.659, 4.483, 0.294], [-6.212, -3.586, 2.193], [-1.553, 4.483, 2.193], [-4.659, -0.897, 2.193], [-6.212, 1.793, 2.193], [-1.553, -0.897, 2.193], [-3.106, 1.793, 2.193], [-4.659, 4.483, 2.193], [-4.659, -2.69, 2.781], [-6.212, 0.0, 2.781], [-3.106, 0.0, 2.781], [-4.659, 2.69, 2.781], [0.0, 0.0, 2.781], [-1.553, 2.69, 2.781], [-3.106, 5.38, 2.781], [-4.648, -2.68, 4.722], [-6.212, -0.003, 4.676], [-3.113, -0.001, 4.683], [-4.667, 2.696, 4.728], [0.003, -0.004, 4.684], [-1.551, 2.696, 4.679], [-3.106, 5.368, 4.728], [-6.217, -3.587, 5.23], [-1.528, 4.478, 5.267], [-4.669, -0.873, 5.272], [-6.226, 1.77, 5.259], [-1.558, -0.887, 5.237], [-3.092, 1.789, 5.236], [-4.662, 4.485, 5.279], [-6.227, -3.58, 7.12], [-1.549, -0.875, 7.132], [-3.079, 1.778, 7.131], [-6.234, 1.745, 7.181], [-1.502, 4.478, 7.194], [-4.685, -0.851, 7.206], [-4.673, 4.482, 7.34], [-4.654, 2.552, 7.662], [-2.993, 5.445, 7.685], [-4.778, -2.619, 7.696], [-6.213, -5.358, 7.709], [-1.55, 2.675, 7.742], [-3.089, 0.001, 7.754], [-6.22, 0.004, 7.899], [-4.66, 4.467, 9.328], [-6.152, -5.322, 9.551], [-3.095, 5.316, 9.602], [-3.149, 0.051, 9.616], [-4.626, 2.67, 9.619], [-1.512, 2.645, 9.624], [-4.66, -2.682, 9.684], [-6.246, 0.022, 10.012], [-3.082, 1.808, 10.292], [-6.188, -3.64, 10.346], [-6.223, 2.014, 10.352], [-1.715, 4.326, 10.403], [-4.528, -0.913, 10.416], [-1.522, -0.877, 10.542], [-4.821, 4.632, 12.146], [-6.331, 0.118, 12.338], [-1.71, 1.175, 12.568], [-6.973, 2.865, 12.788], [-2.213, 3.74, 12.903], [-3.709, -0.709, 12.909], [-4.284, 1.957, 13.828], [-5.817, -2.531, 13.841], [-2.746, 6.441, 13.856], [-4.802, 4.629, 14.716], [-6.351, 0.167, 14.866], [-1.693, 1.049, 14.916], [-3.766, -0.756, 15.698], [-6.852, 2.85, 15.655], [-2.215, 3.751, 15.701], [-2.723, 6.442, 16.576], [-4.269, 1.946, 16.569], [-5.835, -2.546, 16.555], [-6.343, 0.162, 17.517], [-1.69, 1.05, 17.535], [-4.791, 4.63, 17.501], [-3.757, -0.75, 18.383], [-6.842, 2.843, 18.351], [-2.218, 3.752, 18.382], [-2.726, 6.422, 19.326], [-4.269, 1.947, 19.355], [-5.816, -2.528, 19.298], [-6.351, 0.148, 20.175], [-1.671, 1.052, 20.137], [-4.783, 4.645, 20.214], [-3.752, -0.753, 21.125], [-6.82, 2.841, 21.05], [-2.22, 3.746, 21.111]]}, "structure_relaxed_in_r2scan": {"lattice_angstrom": [[-1.553, 8.069, 0.0], [-6.212, -5.38, 0.0], [-0.928, -4.66, 37.141]], "species": ["Ir", "Ir", "Ir", "Sc", "Sc", "Sc", "Ir", "Ir", "Ir", "Sc", "Sc", "Sc", "Sc", "N", "N", "N", "N", "N", "N", "N", "Al", "Al", "Al", "Al", "Al", "Al", "Al", "N", "N", "N", "N", "N", "N", "N", "Al", "Al", "Al", "Al", "Al", "Al", "Al", "N", "N", "N", "N", "N", "N", "N", "Al", "Al", "Al", "Al", "Al", "Al", "Al", "N", "N", "N", "N", "N", "N", "N", "Al", "Al", "Al", "Al", "Al", "Al", "Al", "N", "N", "N", "N", "N", "N", "N", "Al", "Al", "Al", "Al", "Al", "Al", "Al", "N", "N", "N", "N", "N", "N", "N", "Al", "Al", "Al", "Al", "Al", "Al", "Al", "N", "N", "N", "N", "N", "N", "N", "Al", "Al", "Al", "Al", "Al", "Al", "Al", "N", "N", "N", "N", "N", "N", "N", "Al", "Al", "Al", "Al", "Al", "Al", "Al", "Al", "N", "N", "N", "N", "N", "N", "N", "Al", "Al", "Al", "Al", "Al", "Sc", "Sc", "Sc", "Al", "Ir", "Ir", "Ir", "Sc", "Sc", "Sc", "Ir", "Ir", "Ir", "Sc", "Sc", "Sc", "Ir", "Ir", "Ir", "Sc", "Sc", "Sc", "Ir", "Ir", "Ir", "Sc", "Sc", "Sc", "Ir", "Ir", "Ir", "Sc", "Sc", "Sc"], "cartesian_positions_angstrom": [[-4.859, 2.166, -15.175], [-6.509, -2.385, -15.093], [-1.872, -1.4, -15.01], [-7.004, 0.371, -14.4], [-3.932, -3.213, -14.314], [-2.307, 1.196, -14.172], [-4.642, -0.493, -13.556], [-2.794, 4.049, -13.466], [-7.322, 2.976, -13.475], [-4.81, 2.358, -12.462], [-6.571, -2.198, -12.276], [-3.167, -1.563, -11.818], [-1.54, 6.334, -11.656], [-4.644, -2.616, -10.374], [-1.467, 2.687, -10.297], [-3.118, 5.487, -10.286], [-6.328, 0.039, -10.255], [-4.641, 2.667, -10.288], [-3.129, -0.067, -10.226], [-1.538, 7.985, -10.158], [-3.047, 1.772, -9.788], [-4.66, 4.47, -9.744], [-6.162, -3.633, -9.72], [-4.759, -0.846, -9.653], [-1.61, 4.429, -9.633], [-6.157, 1.814, -9.574], [-1.576, -0.836, -9.517], [-3.088, 1.789, -7.81], [-4.658, 4.487, -7.807], [-6.186, -3.595, -7.782], [-4.689, -0.892, -7.752], [-1.578, 4.479, -7.741], [-6.188, 1.789, -7.699], [-1.56, -0.891, -7.663], [-1.542, 2.668, -7.202], [-4.623, 2.696, -7.19], [-4.654, -2.692, -7.192], [-3.132, 0.019, -7.173], [-3.124, 5.371, -7.156], [-6.232, -0.007, -7.152], [-7.748, 2.699, -7.157], [-4.653, -2.69, -5.277], [-6.219, -0.004, -5.255], [-3.118, 0.007, -5.264], [-4.647, 2.695, -5.275], [0.006, 0.004, -5.254], [-1.547, 2.683, -5.281], [-3.111, 5.374, -5.257], [-6.207, -3.584, -4.687], [-1.558, 4.475, -4.685], [-4.662, -0.898, -4.685], [-6.204, 1.795, -4.69], [-1.556, -0.893, -4.694], [-3.101, 1.796, -4.686], [-4.661, 4.482, -4.681], [-6.212, -3.586, -2.781], [-1.553, 4.483, -2.781], [-4.659, -0.897, -2.781], [-6.212, 1.793, -2.781], [-1.553, -0.897, -2.781], [-3.106, 1.793, -2.781], [-4.659, 4.483, -2.781], [-4.659, -2.69, -2.193], [-6.212, 0.0, -2.193], [-3.106, 0.0, -2.193], [-4.659, 2.69, -2.193], [0.0, 0.0, -2.193], [-1.553, 2.69, -2.193], [-3.106, 5.38, -2.193], [-4.659, -2.69, -0.294], [-6.212, 0.0, -0.294], [-3.106, 0.0, -0.294], [-4.659, 2.69, -0.294], [0.0, 0.0, -0.294], [-1.553, 2.69, -0.294], [-3.106, 5.38, -0.294], [-6.212, -3.586, 0.294], [-1.553, 4.483, 0.294], [-4.659, -0.897, 0.294], [-6.212, 1.793, 0.294], [-1.553, -0.897, 0.294], [-3.106, 1.793, 0.294], [-4.659, 4.483, 0.294], [-6.212, -3.586, 2.193], [-1.553, 4.483, 2.193], [-4.659, -0.897, 2.193], [-6.212, 1.793, 2.193], [-1.553, -0.897, 2.193], [-3.106, 1.793, 2.193], [-4.659, 4.483, 2.193], [-4.659, -2.69, 2.781], [-6.212, 0.0, 2.781], [-3.106, 0.0, 2.781], [-4.659, 2.69, 2.781], [0.0, 0.0, 2.781], [-1.553, 2.69, 2.781], [-3.106, 5.38, 2.781], [-4.643, -2.685, 4.708], [-6.21, -0.005, 4.667], [-3.112, -0.004, 4.675], [-4.664, 2.697, 4.713], [0.006, -0.005, 4.675], [-1.549, 2.694, 4.67], [-3.108, 5.362, 4.714], [-6.212, -3.587, 5.24], [-1.527, 4.479, 5.278], [-4.67, -0.88, 5.283], [-6.22, 1.767, 5.269], [-1.555, -0.893, 5.244], [-3.092, 1.788, 5.245], [-4.662, 4.482, 5.308], [-6.222, -3.581, 7.113], [-1.546, -0.886, 7.12], [-3.079, 1.776, 7.124], [-6.225, 1.741, 7.168], [-1.5, 4.478, 7.182], [-4.686, -0.862, 7.194], [-4.672, 4.477, 7.331], [-4.65, 2.546, 7.702], [-2.989, 5.438, 7.719], [-4.777, -2.625, 7.744], [-6.209, -5.364, 7.723], [-1.547, 2.673, 7.766], [-3.087, -0.009, 7.766], [-6.216, 0.001, 7.941], [-4.651, 4.462, 9.386], [-6.154, -5.321, 9.538], [-3.079, 5.312, 9.599], [-3.138, 0.041, 9.602], [-4.622, 2.654, 9.62], [-1.501, 2.644, 9.626], [-4.654, -2.674, 9.691], [-6.24, 0.023, 9.984], [-3.064, 1.791, 10.307], [-6.184, -3.65, 10.387], [-6.231, 2.023, 10.383], [-1.708, 4.316, 10.438], [-4.52, -0.896, 10.454], [-1.51, -0.875, 10.572], [-4.848, 4.672, 12.21], [-6.351, 0.138, 12.354], [-1.721, 1.212, 12.563], [-6.976, 2.89, 12.752], [-2.234, 3.814, 12.902], [-3.761, -0.715, 12.908], [-4.295, 1.969, 13.83], [-5.848, -2.501, 13.863], [-2.761, 6.473, 13.876], [-4.812, 4.653, 14.753], [-6.367, 0.182, 14.871], [-1.716, 1.068, 14.904], [-3.787, -0.732, 15.713], [-6.871, 2.872, 15.652], [-2.234, 3.766, 15.709], [-2.737, 6.457, 16.583], [-4.297, 1.965, 16.566], [-5.85, -2.528, 16.567], [-6.359, 0.177, 17.52], [-1.704, 1.063, 17.532], [-4.806, 4.642, 17.51], [-3.773, -0.737, 18.387], [-6.863, 2.854, 18.352], [-2.228, 3.758, 18.382], [-2.741, 6.435, 19.322], [-4.279, 1.955, 19.351], [-5.836, -2.516, 19.298], [-6.366, 0.161, 20.177], [-1.687, 1.06, 20.143], [-4.801, 4.65, 20.222], [-3.774, -0.741, 21.124], [-6.852, 2.856, 21.047], [-2.233, 3.75, 21.108]]}}], "notes_on_the_results": {"notes": ["in 2 of its 3 cells the two crystals have mixed, so the interface isn't abrupt: the barrier there is that of the mixed layer found, and not of the contact's own crystal and face, and the interface energy includes the heat of that reaction, as far as this thin cell and short search let it go", "the search could add or remove atoms at the chemical potentials given, as if from a reservoir, and the interface energy includes what that gained; had the two crystals been their only source, with pure elements left over, the same cells would give 2.63 J/m², or less if those elements reacted in turn"]}, "run_times": ["structure search with the learned potential PET-MAD, 3 runs (171 to 223 atoms): 797 to 1,067 s each on 16 vCPUs (AMD EPYC).", "r²SCAN relaxation in our DFT code, 3 runs (171 to 223 atoms): 201 to 410 s each on 16 vCPUs (AMD EPYC).", "r²SCAN single point in our DFT code (171 atoms): 1,118 s on 16 vCPUs (AMD EPYC).", "r²SCAN single point in our DFT code, 2 runs (172 to 223 atoms): 211 to 307 s each on 16 vCPUs (AMD EPYC)."]}